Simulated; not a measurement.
{"material": "amorphous Hf₀.₉Ba₀.₁O₁.₉ on Si", "family": "amorphous insulators on silicon, germanium and other cubic channels", "design": {"channel": "Si", "host": "Hf", "guest": "Ba", "share": 0.1, "nitrogen": 0}, "what": "one periodic stack of amorphous Hf₀.₉Ba₀.₁O₁.₉ and Si(001), with two interfaces", "formula": "Ba4Hf34O88Si88", "method": "A stack is periodic, with two abrupt interfaces on Si(001), and has no native oxide, interlayer, hydrogen or fixed charge. The insulator has just enough extra anions to take the electrons of the faces' cut bonds. The insulator was melted and quenched between the faces by the learned potential PET-MAD, with every mass set to 25 u, under restraints that keep the channel whole, its back bonds free of anions, the anions apart and the film unpolarised. Then r²SCAN relaxed it for up to about eight steps at one k-point, with the channel's inner planes held, and lined up the two sides by the potentials at their atoms. The insulator's edges are medians over 6 cells of the glass alone, which PET-MAD quenched and r²SCAN relaxed. They are from PBE0 with 1/ε∞ of exact exchange, in one snapshot of PET-MAD's zero-point and 300 K vibrations. The channel's edges are HSE06's at r²SCAN's lattice, with the valence edge raised as spin–orbit coupling raises r²SCAN's. The code is our DFT code, but for the channel's lattice and spin–orbit shift and the glass's ε∞, which are VASP's.", "check_against_measurements": {"summary": "This method failed its check, against internal photoemission from one group on 12 channels and photoemission from seven groups on silicon. Between channels, a change in the insulator's conduction edge over the channel's valence edge was 0.68 eV off (root mean square), where 0.5 was allowed and predicting no change gives 0.70. A change of insulator was 0.69 eV off for electrons, against 0.64, and 0.87 for holes, against 0.92. Without silica, both were about twice as far off as predicting no change. Against internal photoemission, the conduction edges of insulators other than silica lay 0.5 eV too low on silicon, on average, and 0.5 eV too high on germanium. Barriers for holes were 0.7 eV too high on average, and Al₂O₃'s and HfO₂'s on silicon 0.9 to 2.3 eV too high. Nine of the alloy channels weren't compared, SiGe among them. The channel's gap, which the barrier for electrons subtracts, is unchecked, as are the density, the permittivity and the bonds.", "properties": {}}, "caveats": ["The potential feels no long-range field, and it sets where the ions near the interface end up, and so the interface's dipole. Melting eight pairs again in r²SCAN moved their mean barriers by up to 0.7 eV, and the standard errors leave that out.", "A stack has a gap if r²SCAN gives it over 0.3 eV at its one k-point. The others are averaged in, and the mean is unsound if they are the majority.", "By our own rule, a cell is partly crystallised if its cations' strongest Bragg peak is over half a perfect crystal's. Glassy ones have 0.15 to 0.4 of it, and some lie between.", "The hybrid's gaps of these glasses can miss those of real films by about 2 eV either way. Silica's is 9.9 eV against a measured 8.9 (Afanas'ev and Stesmans, 2000)."], "against_photoemission": "This very pair wasn't compared. In the check's HfO₂ on Si, the insulator's conduction edge over the channel's valence edge is 0.65 eV below the median of 3 series of measurements (whose values span 0.1 eV), and the barrier for holes is 1.12 eV above the median of 6 series of measurements (whose values span 0.6 eV). In the check's Hf₀.₉Si₀.₁O₂ on Si, the insulator's conduction edge over the channel's valence edge is 0.25 eV below one group's measured value, and the barrier for holes is 0.63 eV above one group's measured value. This design may miss by another amount.", "this_stack": {"electron_barrier_ev": 1.542, "hole_barrier_ev": 3.396, "r2scan_gap_at_one_k_point_ev": 1.231}, "mean_of_all_stacks": {"electron_barrier_ev": 1.687, "hole_barrier_ev": 3.251, "percent_with_a_gap": 100.0}, "partly_crystallised": false, "strongest_bragg_peak_of_the_cations": 0.221, "mean_atom_of_the_channel_faces": {"bonds_to_insulator_anions": 2.0, "bonds_to_insulator_cations": 0.0, "bonds_along_the_face": 0.0, "share_with_under_four_bonds": 0.0}, "largest_force_left_ev_angstrom": 0.132, "quench_ps": 13.8, "structure_from_learned_potential": {"lattice_angstrom": [[10.88, 0.0, 0.0], [0.0, 10.88, 0.0], [0.0, 0.0, 31.165]], "sites_fractional": [["Si", 0.0305, 0.0159, 0.436], ["Si", 0.2226, 0.2337, 0.4319], ["Si", 0.9905, 0.4838, 0.4426], ["Si", 0.283, 0.7986, 0.4387], ["Si", 0.4975, 0.9925, 0.4262], ["Si", 0.7012, 0.2001, 0.4419], ["Si", 0.5272, 0.5215, 0.4428], ["Si", 0.7499, 0.7154, 0.4368], ["Si", 0.1167, 0.3776, 0.3919], ["Si", 0.3692, 0.1263, 0.3894], ["Si", 0.1344, 0.8801, 0.3905], ["Si", 0.3793, 0.6299, 0.3988], ["Si", 0.6219, 0.3676, 0.3981], ["Si", 0.8676, 0.1179, 0.3986], ["Si", 0.6378, 0.8642, 0.3927], ["Si", 0.8794, 0.6086, 0.3919], ["Si", 0.9908, 0.2473, 0.351], ["Si", 0.2504, 0.0015, 0.3458], ["Si", 0.001, 0.7475, 0.3505], ["Si", 0.2517, 0.5041, 0.3519], ["Si", 0.4993, 0.2536, 0.3495], ["Si", 0.7529, 0.9981, 0.3497], ["Si", 0.5006, 0.7473, 0.3501], ["Si", 0.7466, 0.4901, 0.3501], ["Si", 0.125, 0.125, 0.3055], ["Si", 0.375, 0.375, 0.3055], ["Si", 0.125, 0.625, 0.3055], ["Si", 0.375, 0.875, 0.3055], ["Si", 0.625, 0.125, 0.3055], ["Si", 0.875, 0.375, 0.3055], ["Si", 0.625, 0.625, 0.3055], ["Si", 0.875, 0.875, 0.3055], ["Si", 0.0, 0.0, 0.2618], ["Si", 0.25, 0.25, 0.2618], ["Si", 0.0, 0.5, 0.2618], ["Si", 0.25, 0.75, 0.2618], ["Si", 0.5, 0.0, 0.2618], ["Si", 0.75, 0.25, 0.2618], ["Si", 0.5, 0.5, 0.2618], ["Si", 0.75, 0.75, 0.2618], ["Si", 0.125, 0.375, 0.2182], ["Si", 0.375, 0.125, 0.2182], ["Si", 0.125, 0.875, 0.2182], ["Si", 0.375, 0.625, 0.2182], ["Si", 0.625, 0.375, 0.2182], ["Si", 0.875, 0.125, 0.2182], ["Si", 0.625, 0.875, 0.2182], ["Si", 0.875, 0.625, 0.2182], ["Si", 0.0, 0.25, 0.1745], ["Si", 0.25, 0.0, 0.1745], ["Si", 0.0, 0.75, 0.1745], ["Si", 0.25, 0.5, 0.1745], ["Si", 0.5, 0.25, 0.1745], ["Si", 0.75, 0.0, 0.1745], ["Si", 0.5, 0.75, 0.1745], ["Si", 0.75, 0.5, 0.1745], ["Si", 0.125, 0.125, 0.1309], ["Si", 0.375, 0.375, 0.1309], ["Si", 0.125, 0.625, 0.1309], ["Si", 0.375, 0.875, 0.1309], ["Si", 0.625, 0.125, 0.1309], ["Si", 0.875, 0.375, 0.1309], ["Si", 0.625, 0.625, 0.1309], ["Si", 0.875, 0.875, 0.1309], ["Si", 0.9982, 0.9987, 0.086], ["Si", 0.249, 0.2525, 0.0902], ["Si", 0.0019, 0.4983, 0.0852], ["Si", 0.2531, 0.7454, 0.0852], ["Si", 0.5043, 0.9959, 0.0873], ["Si", 0.7503, 0.2482, 0.084], ["Si", 0.5033, 0.4973, 0.0852], ["Si", 0.7543, 0.7472, 0.0878], ["Si", 0.1365, 0.3747, 0.0431], ["Si", 0.3715, 0.125, 0.0495], ["Si", 0.1234, 0.8697, 0.0428], ["Si", 0.3826, 0.6238, 0.0396], ["Si", 0.6246, 0.3704, 0.038], ["Si", 0.8711, 0.1179, 0.039], ["Si", 0.6338, 0.8726, 0.0438], ["Si", 0.8732, 0.623, 0.0416], ["Si", 0.0284, 0.2262, 0.0039], ["Si", 0.2316, 0.0226, 0.0055], ["Si", 0.9815, 0.764, 0.9977], ["Si", 0.2869, 0.4704, 0.9962], ["Si", 0.4736, 0.2485, 0.0004], ["Si", 0.7674, 0.966, 0.9925], ["Si", 0.5268, 0.7413, 0.998], ["Si", 0.7239, 0.5282, 0.9958], ["O", 0.1394, 0.9372, 0.8378], ["Hf", 0.1372, 0.5177, 0.757], ["O", 0.2919, 0.9906, 0.9582], ["O", 0.25, 0.53, 0.9506], ["O", 0.3517, 0.3617, 0.8614], ["Hf", 0.9684, 0.549, 0.834], ["O", 0.8425, 0.4223, 0.8521], ["Hf", 0.7398, 0.0696, 0.8858], ["O", 0.1335, 0.9424, 0.6165], ["O", 0.1453, 0.4579, 0.8173], ["Hf", 0.3421, 0.4397, 0.6035], ["O", 0.7615, 0.1384, 0.8211], ["O", 0.9884, 0.3019, 0.9621], ["O", 0.4461, 0.8053, 0.6061], ["Hf", 0.0892, 0.0888, 0.794], ["Hf", 0.6188, 0.7977, 0.632], ["Hf", 0.4285, 0.1161, 0.8251], ["O", 0.0514, 0.4622, 0.891], ["O", 0.6202, 0.5885, 0.6197], ["Hf", 0.1302, 0.5715, 0.6549], ["O", 0.7601, 0.9006, 0.8515], ["O", 0.0811, 0.9907, 0.7336], ["O", 0.8984, 0.9669, 0.6384], ["Hf", 0.9012, 0.3369, 0.7109], ["O", 0.0763, 0.6835, 0.7749], ["O", 0.2747, 0.3104, 0.473], ["Ba", 0.7947, 0.6557, 0.7311], ["O", 0.1959, 0.7198, 0.6246], ["Hf", 0.1434, 0.8089, 0.7305], ["O", 0.0482, 0.7023, 0.9564], ["Hf", 0.2992, 0.8833, 0.6355], ["O", 0.381, 0.3576, 0.9838], ["O", 0.6896, 0.8694, 0.5753], ["O", 0.2347, 0.8131, 0.9025], ["Hf", 0.0207, 0.7596, 0.4972], ["O", 0.4924, 0.2592, 0.7911], ["O", 0.3535, 0.9663, 0.7936], ["O", 0.4904, 0.0654, 0.7096], ["O", 0.9371, 0.9752, 0.8024], ["O", 0.6305, 0.6328, 0.4535], ["O", 0.5281, 0.7746, 0.6962], ["O", 0.8056, 0.2243, 0.9043], ["O", 0.2995, 0.6379, 0.8541], ["O", 0.0446, 0.4596, 0.7023], ["O", 0.845, 0.7398, 0.4759], ["O", 0.1719, 0.1783, 0.9038], ["Hf", 0.3907, 0.503, 0.825], ["Hf", 0.6036, 0.1966, 0.7457], ["Hf", 0.4699, 0.9051, 0.7444], ["O", 0.4899, 0.8312, 0.9584], ["O", 0.3775, 0.7465, 0.7714], ["O", 0.5841, 0.0974, 0.4524], ["Hf", 0.1646, 0.0007, 0.9057], ["O", 0.5606, 0.086, 0.8766], ["Ba", 0.4563, 0.7084, 0.5282], ["O", 0.5014, 0.8204, 0.8622], ["O", 0.402, 0.8947, 0.4529], ["O", 0.0045, 0.934, 0.478], ["O", 0.4901, 0.3368, 0.6155], ["O", 0.3465, 0.0067, 0.8777], ["O", 0.9077, 0.3833, 0.4671], ["O", 0.9296, 0.2002, 0.6718], ["Hf", 0.5768, 0.447, 0.6635], ["Hf", 0.3277, 0.8271, 0.843], ["O", 0.9856, 0.5982, 0.6183], ["O", 0.726, 0.242, 0.4911], ["Hf", 0.8069, 0.5528, 0.6143], ["O", 0.8736, 0.1498, 0.562], ["O", 0.0298, 0.7641, 0.6857], ["O", 0.8404, 0.8805, 0.733], ["O", 0.7598, 0.0913, 0.7321], ["Ba", 0.5027, 0.2509, 0.5263], ["O", 0.6991, 0.9953, 0.9456], ["Hf", 0.5212, 0.1278, 0.6455], ["O", 0.991, 0.7813, 0.5569], ["Hf", 0.4716, 0.9945, 0.9296], ["O", 0.4986, 0.1478, 0.9627], ["O", 0.7846, 0.484, 0.9506], ["O", 0.2133, 0.7695, 0.4837], ["O", 0.6226, 0.6334, 0.9812], ["O", 0.5589, 0.5739, 0.828], ["O", 0.6346, 0.8113, 0.7781], ["Hf", 0.8606, 0.2866, 0.8071], ["O", 0.2436, 0.1797, 0.8147], ["O", 0.784, 0.4482, 0.6671], ["O", 0.9777, 0.9627, 0.9007], ["O", 0.4009, 0.5303, 0.6608], ["O", 0.6188, 0.1404, 0.5894], ["O", 0.9425, 0.4636, 0.7749], ["Hf", 0.6433, 0.7321, 0.8351], ["O", 0.832, 0.6849, 0.8271], ["Hf", 0.1654, 0.6447, 0.9114], ["Hf", 0.4165, 0.6262, 0.7204], ["O", 0.2889, 0.308, 0.5605], ["O", 0.2943, 0.5455, 0.5532], ["O", 0.7981, 0.4419, 0.5633], ["O", 0.5717, 0.5299, 0.7203], ["O", 0.6436, 0.9802, 0.6481], ["O", 0.9776, 0.2131, 0.7561], ["O", 0.571, 0.0341, 0.7844], ["O", 0.3315, 0.4952, 0.7631], ["Hf", 0.755, 0.9674, 0.783], ["O", 0.8752, 0.8633, 0.9822], ["O", 0.5837, 0.2705, 0.6864], ["O", 0.0159, 0.2202, 0.8358], ["O", 0.1855, 0.4124, 0.6316], ["O", 0.0425, 0.6964, 0.8647], ["O", 0.2999, 0.8726, 0.7006], ["Hf", 0.0029, 0.8066, 0.6201], ["O", 0.4787, 0.4805, 0.4891], ["O", 0.801, 0.7317, 0.6379], ["O", 0.7531, 0.3237, 0.7527], ["O", 0.0686, 0.5629, 0.4798], ["O", 0.2209, 0.6329, 0.7099], ["O", 0.0493, 0.3422, 0.5401], ["Ba", 0.101, 0.178, 0.604], ["Hf", 0.8692, 0.3108, 0.5279], ["Hf", 0.7595, 0.0266, 0.5938], ["O", 0.1252, 0.1283, 0.449], ["Hf", 0.8914, 0.377, 0.9173], ["O", 0.3625, 0.0596, 0.6275], ["Hf", 0.1762, 0.3091, 0.8612], ["Hf", 0.912, 0.025, 0.7009], ["O", 0.1185, 0.1116, 0.9883], ["Hf", 0.1995, 0.417, 0.5187], ["Hf", 0.9548, 0.8554, 0.8513]]}, "structure_after_r2scan": {"lattice_angstrom": [[10.88, 0.0, 0.0], [0.0, 10.88, 0.0], [0.0, 0.0, 31.165]], "sites_fractional": [["Si", 0.0324, 0.0155, 0.4362], ["Si", 0.2259, 0.2283, 0.431], ["Si", 0.9951, 0.4855, 0.4403], ["Si", 0.2854, 0.8012, 0.4383], ["Si", 0.5012, 0.9924, 0.4261], ["Si", 0.7047, 0.2022, 0.4415], ["Si", 0.5247, 0.5219, 0.4424], ["Si", 0.7495, 0.7117, 0.4371], ["Si", 0.1209, 0.3742, 0.3916], ["Si", 0.3727, 0.1244, 0.389], ["Si", 0.135, 0.8807, 0.3904], ["Si", 0.3804, 0.6323, 0.3986], ["Si", 0.6224, 0.3678, 0.3983], ["Si", 0.8696, 0.1176, 0.3989], ["Si", 0.6406, 0.8626, 0.3934], ["Si", 0.8809, 0.61, 0.3914], ["Si", 0.9914, 0.2469, 0.3507], ["Si", 0.2513, 0.0018, 0.3455], ["Si", 0.0015, 0.7485, 0.3501], ["Si", 0.2528, 0.5048, 0.3516], ["Si", 0.5004, 0.2542, 0.3492], ["Si", 0.7533, 0.9982, 0.3499], ["Si", 0.502, 0.7486, 0.35], ["Si", 0.7473, 0.4904, 0.3498], ["Si", 0.125, 0.125, 0.3055], ["Si", 0.375, 0.375, 0.3055], ["Si", 0.125, 0.625, 0.3055], ["Si", 0.375, 0.875, 0.3055], ["Si", 0.625, 0.125, 0.3055], ["Si", 0.875, 0.375, 0.3055], ["Si", 0.625, 0.625, 0.3055], ["Si", 0.875, 0.875, 0.3055], ["Si", 0.0, 0.0, 0.2618], ["Si", 0.25, 0.25, 0.2618], ["Si", 0.0, 0.5, 0.2618], ["Si", 0.25, 0.75, 0.2618], ["Si", 0.5, 0.0, 0.2618], ["Si", 0.75, 0.25, 0.2618], ["Si", 0.5, 0.5, 0.2618], ["Si", 0.75, 0.75, 0.2618], ["Si", 0.125, 0.375, 0.2182], ["Si", 0.375, 0.125, 0.2182], ["Si", 0.125, 0.875, 0.2182], ["Si", 0.375, 0.625, 0.2182], ["Si", 0.625, 0.375, 0.2182], ["Si", 0.875, 0.125, 0.2182], ["Si", 0.625, 0.875, 0.2182], ["Si", 0.875, 0.625, 0.2182], ["Si", 0.0, 0.25, 0.1745], ["Si", 0.25, 0.0, 0.1745], ["Si", 0.0, 0.75, 0.1745], ["Si", 0.25, 0.5, 0.1745], ["Si", 0.5, 0.25, 0.1745], ["Si", 0.75, 0.0, 0.1745], ["Si", 0.5, 0.75, 0.1745], ["Si", 0.75, 0.5, 0.1745], ["Si", 0.125, 0.125, 0.1309], ["Si", 0.375, 0.375, 0.1309], ["Si", 0.125, 0.625, 0.1309], ["Si", 0.375, 0.875, 0.1309], ["Si", 0.625, 0.125, 0.1309], ["Si", 0.875, 0.375, 0.1309], ["Si", 0.625, 0.625, 0.1309], ["Si", 0.875, 0.875, 0.1309], ["Si", 0.9955, 0.0021, 0.0863], ["Si", 0.2445, 0.2578, 0.0905], ["Si", 0.9997, 0.5001, 0.0854], ["Si", 0.2499, 0.7483, 0.0858], ["Si", 0.5, 0.0009, 0.0877], ["Si", 0.7481, 0.2514, 0.0843], ["Si", 0.5005, 0.5005, 0.0856], ["Si", 0.7502, 0.7521, 0.0884], ["Si", 0.1331, 0.3787, 0.042], ["Si", 0.3697, 0.1338, 0.0501], ["Si", 0.1207, 0.8735, 0.0433], ["Si", 0.3788, 0.629, 0.0405], ["Si", 0.622, 0.3754, 0.0385], ["Si", 0.8684, 0.1224, 0.0389], ["Si", 0.6295, 0.88, 0.0446], ["Si", 0.8699, 0.6276, 0.0433], ["Si", 0.0252, 0.2288, 0.003], ["Si", 0.2302, 0.0285, 0.0079], ["Si", 0.9731, 0.7711, 1.0], ["Si", 0.2827, 0.48, 0.9964], ["Si", 0.4692, 0.2587, 0.0007], ["Si", 0.7621, 0.9732, 0.9934], ["Si", 0.5231, 0.7479, 0.9999], ["Si", 0.7207, 0.5355, 0.9982], ["O", 0.1351, 0.9682, 0.8428], ["Hf", 0.1249, 0.5407, 0.7571], ["O", 0.2975, 0.0032, 0.9614], ["O", 0.244, 0.5476, 0.952], ["O", 0.3488, 0.3923, 0.8616], ["Hf", 0.955, 0.5743, 0.8355], ["O", 0.8396, 0.438, 0.8537], ["Hf", 0.7358, 0.0897, 0.8868], ["O", 0.145, 0.9526, 0.6042], ["O", 0.1501, 0.4856, 0.818], ["Hf", 0.3379, 0.4432, 0.601], ["O", 0.7586, 0.1587, 0.8222], ["O", 0.9844, 0.3061, 0.9616], ["O", 0.4455, 0.8124, 0.6052], ["Hf", 0.0885, 0.1125, 0.7968], ["Hf", 0.616, 0.8219, 0.6335], ["Hf", 0.4306, 0.1328, 0.8258], ["O", 0.0476, 0.4864, 0.892], ["O", 0.6117, 0.5661, 0.6141], ["Hf", 0.1299, 0.5727, 0.6535], ["O", 0.7609, 0.9172, 0.8531], ["O", 0.0863, 0.0111, 0.74], ["O", 0.8999, 0.9711, 0.6333], ["Hf", 0.9051, 0.3325, 0.7095], ["O", 0.0739, 0.7094, 0.7745], ["O", 0.2819, 0.305, 0.4716], ["Ba", 0.7733, 0.6561, 0.7346], ["O", 0.1911, 0.7322, 0.6269], ["Hf", 0.1595, 0.8343, 0.7329], ["O", 0.0365, 0.7092, 0.9583], ["Hf", 0.3018, 0.8983, 0.6318], ["O", 0.3772, 0.3678, 0.9833], ["O", 0.6911, 0.8812, 0.5759], ["O", 0.2154, 0.8388, 0.9071], ["Hf", 0.0226, 0.7581, 0.4956], ["O", 0.4939, 0.2687, 0.7897], ["O", 0.3532, 0.9811, 0.7965], ["O", 0.4938, 0.0793, 0.7093], ["O", 0.9347, 0.0006, 0.8053], ["O", 0.631, 0.6294, 0.4554], ["O", 0.522, 0.7901, 0.6965], ["O", 0.7942, 0.2442, 0.9068], ["O", 0.2853, 0.6697, 0.8566], ["O", 0.0437, 0.4639, 0.702], ["O", 0.846, 0.7366, 0.476], ["O", 0.1781, 0.2109, 0.9072], ["Hf", 0.3671, 0.5336, 0.8245], ["Hf", 0.6115, 0.205, 0.7459], ["Hf", 0.4654, 0.9209, 0.7439], ["O", 0.4862, 0.8382, 0.9603], ["O", 0.3465, 0.7725, 0.7617], ["O", 0.5883, 0.0976, 0.4525], ["Hf", 0.1614, 0.0356, 0.9135], ["O", 0.5573, 0.1022, 0.8772], ["Ba", 0.4541, 0.7119, 0.5262], ["O", 0.4919, 0.8458, 0.867], ["O", 0.4037, 0.8979, 0.4536], ["O", 0.0053, 0.9337, 0.4785], ["O", 0.4731, 0.3314, 0.6219], ["O", 0.3399, 0.0305, 0.8821], ["O", 0.903, 0.3945, 0.4654], ["O", 0.9446, 0.1896, 0.6752], ["Hf", 0.5705, 0.4506, 0.6631], ["Hf", 0.3132, 0.8577, 0.8503], ["O", 0.9746, 0.6235, 0.6283], ["O", 0.7289, 0.2454, 0.491], ["Hf", 0.799, 0.5594, 0.616], ["O", 0.8773, 0.1627, 0.5615], ["O", 0.0354, 0.8423, 0.6853], ["O", 0.8359, 0.8818, 0.7366], ["O", 0.7723, 0.0996, 0.7334], ["Ba", 0.5003, 0.248, 0.5213], ["O", 0.6947, 0.0049, 0.9462], ["Hf", 0.5216, 0.1458, 0.6444], ["O", 0.9937, 0.773, 0.5557], ["Hf", 0.4737, 0.0036, 0.931], ["O", 0.5, 0.1597, 0.9631], ["O", 0.7846, 0.4947, 0.9531], ["O", 0.2172, 0.7709, 0.4838], ["O", 0.6193, 0.6398, 0.9835], ["O", 0.5347, 0.605, 0.8262], ["O", 0.6216, 0.8261, 0.78], ["Hf", 0.86, 0.3059, 0.8082], ["O", 0.2446, 0.2008, 0.8173], ["O", 0.7807, 0.4502, 0.6671], ["O", 0.9719, 0.0002, 0.9049], ["O", 0.3839, 0.5407, 0.659], ["O", 0.6194, 0.1542, 0.5885], ["O", 0.9409, 0.4913, 0.7773], ["Hf", 0.6311, 0.7527, 0.8374], ["O", 0.8086, 0.6879, 0.8275], ["Hf", 0.1541, 0.6619, 0.9131], ["Hf", 0.4034, 0.6395, 0.7158], ["O", 0.2945, 0.3155, 0.5575], ["O", 0.2898, 0.5533, 0.5521], ["O", 0.819, 0.4509, 0.5647], ["O", 0.5586, 0.5418, 0.7181], ["O", 0.6505, 0.9981, 0.6483], ["O", 0.9873, 0.2457, 0.7603], ["O", 0.5723, 0.047, 0.7847], ["O", 0.322, 0.5212, 0.7611], ["Hf", 0.756, 0.9802, 0.7839], ["O", 0.8682, 0.8694, 0.9831], ["O", 0.5989, 0.278, 0.6865], ["O", 0.0137, 0.2429, 0.8397], ["O", 0.1772, 0.4169, 0.6265], ["O", 0.026, 0.7222, 0.8672], ["O", 0.3, 0.9033, 0.6961], ["Hf", 0.0198, 0.8221, 0.6167], ["O", 0.4676, 0.4822, 0.4883], ["O", 0.7672, 0.7275, 0.6459], ["O", 0.7585, 0.3364, 0.7527], ["O", 0.0782, 0.5616, 0.4776], ["O", 0.2026, 0.6522, 0.7073], ["O", 0.0579, 0.3447, 0.5337], ["Ba", 0.1035, 0.1862, 0.5987], ["Hf", 0.875, 0.3214, 0.5258], ["Hf", 0.7616, 0.04, 0.592], ["O", 0.1285, 0.126, 0.4503], ["Hf", 0.8894, 0.392, 0.9184], ["O", 0.3665, 0.0714, 0.6254], ["Hf", 0.1756, 0.3334, 0.8619], ["Hf", 0.9232, 0.0054, 0.699], ["O", 0.1144, 0.111, 0.9853], ["Hf", 0.2071, 0.4245, 0.5132], ["Hf", 0.9572, 0.8903, 0.8566]]}, "definitions": "The barrier for holes is the channel's valence edge less the insulator's, and that for electrons is the insulator's conduction edge less the channel's. By our own rule, the glass's valence edge passes over one filled level for every 20 anions, which in oxides usually puts it 0.2 to 0.7 eV under the highest, and with nitrogen can put it further. Its conduction edge passes over up to as many empty levels that are spread over fewer than ten atoms.", "run_times": ["r²SCAN and HSE06 on the channel's crystal in our DFT code (8 atoms): 26 s on 16 vCPUs (Intel Xeon).", "melt, quench and vibrations of the glass with PET-MAD, 6 runs (99 atoms): 970 to 2,578 s each on 4 vCPUs (AMD EPYC, Intel Xeon).", "r²SCAN relaxation of the glass in our DFT code, 6 runs (99 atoms): 268 to 733 s each on 16 vCPUs (Intel Xeon).", "levels of the glass in our DFT code, once with HSE06 and twice with dielectric-dependent PBE0, 6 runs (99 atoms): 452 to 945 s each on 16 vCPUs (AMD EPYC, Intel Xeon).", "melt and quench of the insulator on the channel with PET-MAD, 10 runs (214 atoms): 519 to 1,431 s each on 16 vCPUs (AMD EPYC, Intel Xeon).", "r²SCAN relaxation of the stack in our DFT code, 10 runs (214 atoms): 172 to 521 s each on 16 vCPUs (AMD EPYC, Intel Xeon)."]}